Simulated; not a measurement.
{"formula": "Zr5MoZn4", "space_group": "P4/mmm", "property": "Bader charges", "method": {"name": "r²SCAN, with Bader's analysis of the density", "program": "our DFT code", "known_error": "In our tests on over 100 crystals, our DFT code's and VASP's mean charges of an element differed by 0.01 e in the median, and by about 0.3 e at most, in perchlorates, where our DFT code's match a calculation with all the electrons."}, "notes": ["Sites are numbered by element in the order of the structure's list, and are given only where an element's atoms differ by 0.05 e or more.", "A Bader charge is not an oxidation state: in a salt it's usually smaller, and in an alloy it also counts how the atoms share the space.", "Our own script averages the atoms' charges, and gives any maximum of the density on a bond between two like atoms of a non-metal or metalloid to those atoms.", "Electrons between the atoms, as in an electride, count as an atom's unless the density has a maximum there."], "values": {"mean_charges_e": {"Zr": 1.11, "Mo": -1.26, "Zn": -1.07}, "charges_of_unlike_sites_e": {"Zr1": 1.07, "Zr2": 1.09, "Zr3": 1.14}, "mean_basin_volumes_Å3": {"Zr": 16.5, "Mo": 22.6, "Zn": 20.0}}, "structure": {"cell": {"a": 3.37, "c": 16.313}, "sites": [["Zr", "1a", 0, 0, 0], ["Zr", "2g", 0, 0, 0.2007], ["Zr", "2g", 0, 0, 0.4039], ["Mo", "1d", 0.5, 0.5, 0.5], ["Zn", "2h", 0.5, 0.5, 0.0999], ["Zn", "2h", 0.5, 0.5, 0.3007]], "relaxed_in": "r²SCAN", "starting_structure": "a calculated one from the Alexandria database"}, "ground_state": {"method": "r²SCAN", "program": "our DFT code", "energy_above_hull_meV_per_atom": 10, "magnetic_order": "none"}, "run_times": {"this_property": ["Our DFT code, r²SCAN single point with Bader charges (10 atoms, 484 k-points): 30 s on 4 vCPUs (AMD EPYC)."]}}